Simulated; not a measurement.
{"formula": "SrAgMnTe3", "space_group": "P2_1/m", "property": "magnetic moments under pressure", "method": {"name": "r²SCAN+rVV10, from cells of slightly less and more volume with the shape and atoms relaxed, at 0 K", "program": "dft", "known_error": "In our tests of r²SCAN on three strongly magnetic metals, the net moment's fall with pressure was within 12% of the measured one in two of them, but three times too small in YFe₂, and in 29 crystals whose d ln m/d ln V was 1 or more, another meta-GGA found no magnetic order in half, and typically differed by a factor of two in the rest."}, "notes": ["The values leave out spin–orbit coupling.", "The remaining notes are on the crystal's structure and ground state.", "r²SCAN+rVV10 can give a metal moments that are too large, or that the real one lacks, and can choose the wrong order."], "caution": "Some of these results are doubtful; see the notes after them.", "structure": {"cell": {"a": 8.185, "b": 4.324, "c": 9.764, "beta": 105.71}, "sites": [["Ag", "2e", 0.0782, 0.25, 0.0897], ["Sr", "2e", 0.2121, 0.25, 0.7675], ["Mn", "2e", 0.6787, 0.25, 0.6591], ["Te", "2e", 0.1037, 0.25, 0.3819], ["Te", "2e", 0.5613, 0.25, 0.3631], ["Te", "2e", 0.7137, 0.25, 0.9557]], "relaxed_in": "r²SCAN+rVV10", "starting_structure": "a calculated one from the Open Quantum Materials Database"}, "values": {"log_moment_slope_with_log_volume": null, "hydrostatic_bulk_modulus_GPa": null}, "ground_state": {"method": "r²SCAN+rVV10", "program": "dft", "energy_above_hull_meV_per_atom": 76, "magnetic_order": "ferromagnetic"}, "notes_on_the_results": {"notes": ["Under pressure the cell's shape doesn't follow smoothly, so the numbers that follow may be far off, and don't count as results. With 2% less and more volume (steps of 0.02 in ln V), and the shape and atoms relaxed, in the same magnetic order, the pressure changes by +0.73 and −0.62 GPa, which is a bulk modulus of 33.9 GPa. Each 1% of volume changes a by 0.83%, b by 0.18% and c by −0.07%, and the angles too. The integral of the spin density's size, which is 0.81 μB per atom, changes by −0.53% when squeezed and by +0.52% when stretched, so d ln m/d ln V is 0.26. The net moment changes by −0.002 and +0.004 μB per formula unit."]}, "run_times": {"this_property": ["r²SCAN+rVV10 relaxation in a fixed cell, 9 runs (12 atoms, 280 k-points, spin-polarised): from 84 s (4 steps) to 3.6 min (3 steps) on 16 vCPUs (Intel Xeon), summing to 20 min."]}}